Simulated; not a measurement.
{"formula": "Cu3PS4", "space_group": "Pmn2_1", "property": "shifts of the vibrations at Γ with pressure", "method": {"name": "harmonic modes at Γ, from force constants by perturbation theory in r²SCAN, in cells with 2% less and more volume, with the shape and atoms relaxed", "program": "The DFT code, with our own scripts for the modes and their slopes", "known_error": "In our tests on 14 insulators without moments, half of 62 measured slopes, all under 10 cm⁻¹ per GPa, were met within 0.4, and nine in ten within 1.1."}, "notes": ["A Grüneisen parameter is −d ln ν/d ln V, and a slope is that times the frequency over the bulk modulus, both at zero pressure and 0 K.", "In our tests, two codes' Grüneisen parameters differed by up to 0.15 for lines above 170 cm⁻¹, and mostly by up to 0.4 for those from 90 to 150, and none under 90 was compared. For a line near 90 cm⁻¹ that pressure softens fast, they were −5.9 and −4.4.", "Polar modes are taken at their transverse frequencies.", "The remaining notes are on the crystal's structure and ground state.", "r²SCAN puts Cu's and Ag's filled d levels too high, so such a compound's gap is typically 0.6 to 1.1 eV too narrow, and can close."], "structure": {"cell": {"a": 7.22, "b": 6.291, "c": 6.038}, "sites": [["Cu", "2a", 0, 0.1514, 0], ["Cu", "4b", 0.2471, 0.3248, 0.4924], ["P", "2a", 0, 0.8256, 0.5027], ["S", "2a", 0, 0.1355, 0.6231], ["S", "2a", 0, 0.8213, 0.158], ["S", "4b", 0.2372, 0.668, 0.6183]], "relaxed_in": "r²SCAN", "starting_structure": "a measured one from the Crystallography Open Database"}, "values": {"highest_mode_slope_cm-1_per_GPa": 7.0, "highest_mode_gruneisen_parameter": 1.24, "least_gruneisen_parameter_of_modes_from_50_cm-1": -0.1, "modes": [{"frequency_cm-1": 68, "symmetry": "A2", "allowed_in": "Raman", "gruneisen_parameter": -0.1, "slope_cm-1_per_GPa": -0.1, "kinetic_energy_and_motion": "Cu 79%, S 20%"}, {"frequency_cm-1": 75, "symmetry": "A2", "allowed_in": "Raman", "gruneisen_parameter": 0.4, "slope_cm-1_per_GPa": 0.3, "kinetic_energy_and_motion": "Cu 76%, S 20%"}, {"frequency_cm-1": 78, "symmetry": "A1", "allowed_in": "Raman and infrared", "gruneisen_parameter": 0.2, "slope_cm-1_per_GPa": 0.2, "kinetic_energy_and_motion": "Cu 79%, S 20%"}, {"frequency_cm-1": 79, "symmetry": "B1", "allowed_in": "Raman and infrared", "gruneisen_parameter": 0.8, "slope_cm-1_per_GPa": 0.7, "kinetic_energy_and_motion": "Cu 86%"}, {"frequency_cm-1": 85, "symmetry": "B2", "allowed_in": "Raman and infrared", "gruneisen_parameter": 1.1, "slope_cm-1_per_GPa": 1.0, "kinetic_energy_and_motion": "Cu 86%"}, {"frequency_cm-1": 87, "symmetry": "A1", "allowed_in": "Raman and infrared", "gruneisen_parameter": 0.5, "slope_cm-1_per_GPa": 0.5, "kinetic_energy_and_motion": "Cu 83%, S 16%"}, {"frequency_cm-1": 91, "symmetry": "A2", "allowed_in": "Raman", "gruneisen_parameter": 1.2, "slope_cm-1_per_GPa": 1.3, "kinetic_energy_and_motion": "Cu 87%"}, {"frequency_cm-1": 91, "symmetry": "B1", "allowed_in": "Raman and infrared", "gruneisen_parameter": 1.3, "slope_cm-1_per_GPa": 1.4, "kinetic_energy_and_motion": "Cu 86%"}, {"frequency_cm-1": 110, "symmetry": "B2", "allowed_in": "Raman and infrared", "gruneisen_parameter": 1.0, "slope_cm-1_per_GPa": 1.2, "kinetic_energy_and_motion": "Cu 79%, S 16%"}, {"frequency_cm-1": 112, "symmetry": "B2", "allowed_in": "Raman and infrared", "gruneisen_parameter": 1.4, "slope_cm-1_per_GPa": 1.8, "kinetic_energy_and_motion": "Cu 82%"}, {"frequency_cm-1": 112, "symmetry": "A2", "allowed_in": "Raman", "gruneisen_parameter": 1.6, "slope_cm-1_per_GPa": 2.0, "kinetic_energy_and_motion": "Cu 87%"}, {"frequency_cm-1": 119, "symmetry": "A1", "allowed_in": "Raman and infrared", "gruneisen_parameter": 2.0, "slope_cm-1_per_GPa": 2.7, "kinetic_energy_and_motion": "Cu 87%"}, {"frequency_cm-1": 123, "symmetry": "B1", "allowed_in": "Raman and infrared", "gruneisen_parameter": 1.8, "slope_cm-1_per_GPa": 2.5, "kinetic_energy_and_motion": "Cu 88%"}, {"frequency_cm-1": 124, "symmetry": "A1", "allowed_in": "Raman and infrared", "gruneisen_parameter": 1.8, "slope_cm-1_per_GPa": 2.5, "kinetic_energy_and_motion": "Cu 88%"}, {"frequency_cm-1": 135, "symmetry": "B2", "allowed_in": "Raman and infrared", "gruneisen_parameter": 2.4, "slope_cm-1_per_GPa": 3.8, "kinetic_energy_and_motion": "Cu 99%"}, {"frequency_cm-1": 168, "symmetry": "B1", "allowed_in": "Raman and infrared", "gruneisen_parameter": 2.8, "slope_cm-1_per_GPa": 5.3, "kinetic_energy_and_motion": "Cu 46%, S 37%, P 16%"}, {"frequency_cm-1": 173, "symmetry": "A2", "allowed_in": "Raman", "gruneisen_parameter": 2.19, "slope_cm-1_per_GPa": 4.3, "kinetic_energy_and_motion": "S 52%, P 26%, Cu 23%"}, {"frequency_cm-1": 180, "symmetry": "B2", "allowed_in": "Raman and infrared", "gruneisen_parameter": 2.24, "slope_cm-1_per_GPa": 4.6, "kinetic_energy_and_motion": "Cu 42%, S 40%, P 18%"}, {"frequency_cm-1": 194, "symmetry": "A1", "allowed_in": "Raman and infrared", "gruneisen_parameter": 1.99, "slope_cm-1_per_GPa": 4.4, "kinetic_energy_and_motion": "S 46%, Cu 29%, P 24%"}, {"frequency_cm-1": 205, "symmetry": "A1", "allowed_in": "Raman and infrared", "gruneisen_parameter": 2.15, "slope_cm-1_per_GPa": 5.0, "kinetic_energy_and_motion": "Cu 43%, S 38%, P 20%"}, {"frequency_cm-1": 219, "symmetry": "B2", "allowed_in": "Raman and infrared", "gruneisen_parameter": 1.75, "slope_cm-1_per_GPa": 4.4, "kinetic_energy_and_motion": "S 50%, P 25%, Cu 25%"}, {"frequency_cm-1": 246, "symmetry": "A2", "allowed_in": "Raman", "gruneisen_parameter": 2.32, "slope_cm-1_per_GPa": 6.5, "kinetic_energy_and_motion": "S 79%, Cu 21%"}, {"frequency_cm-1": 249, "symmetry": "A1", "allowed_in": "Raman and infrared", "gruneisen_parameter": 2.06, "slope_cm-1_per_GPa": 5.8, "kinetic_energy_and_motion": "S 83%, Cu 16%"}, {"frequency_cm-1": 258, "symmetry": "A2", "allowed_in": "Raman", "gruneisen_parameter": 1.95, "slope_cm-1_per_GPa": 5.7, "kinetic_energy_and_motion": "S 91%"}, {"frequency_cm-1": 259, "symmetry": "B1", "allowed_in": "Raman and infrared", "gruneisen_parameter": 2.31, "slope_cm-1_per_GPa": 6.8, "kinetic_energy_and_motion": "S 86%"}, {"frequency_cm-1": 266, "symmetry": "B2", "allowed_in": "Raman and infrared", "gruneisen_parameter": 2.05, "slope_cm-1_per_GPa": 6.2, "kinetic_energy_and_motion": "S 86%"}, {"frequency_cm-1": 284, "symmetry": "B1", "allowed_in": "Raman and infrared", "gruneisen_parameter": 1.6, "slope_cm-1_per_GPa": 5.2, "kinetic_energy_and_motion": "S 89%"}, {"frequency_cm-1": 291, "symmetry": "B1", "allowed_in": "Raman and infrared", "gruneisen_parameter": 1.56, "slope_cm-1_per_GPa": 5.2, "kinetic_energy_and_motion": "S 93%"}, {"frequency_cm-1": 291, "symmetry": "A1", "allowed_in": "Raman and infrared", "gruneisen_parameter": 1.6, "slope_cm-1_per_GPa": 5.3, "kinetic_energy_and_motion": "S 96%"}, {"frequency_cm-1": 292, "symmetry": "B2", "allowed_in": "Raman and infrared", "gruneisen_parameter": 1.42, "slope_cm-1_per_GPa": 4.7, "kinetic_energy_and_motion": "S 88%"}, {"frequency_cm-1": 294, "symmetry": "B2", "allowed_in": "Raman and infrared", "gruneisen_parameter": 1.79, "slope_cm-1_per_GPa": 6.0, "kinetic_energy_and_motion": "S 87%"}, {"frequency_cm-1": 298, "symmetry": "A2", "allowed_in": "Raman", "gruneisen_parameter": 1.87, "slope_cm-1_per_GPa": 6.4, "kinetic_energy_and_motion": "S 86%"}, {"frequency_cm-1": 304, "symmetry": "A1", "allowed_in": "Raman and infrared", "gruneisen_parameter": 1.59, "slope_cm-1_per_GPa": 5.5, "kinetic_energy_and_motion": "S 86%"}, {"frequency_cm-1": 314, "symmetry": "A1", "allowed_in": "Raman and infrared", "gruneisen_parameter": 1.51, "slope_cm-1_per_GPa": 5.4, "kinetic_energy_and_motion": "S 85%"}, {"frequency_cm-1": 323, "symmetry": "A2", "allowed_in": "Raman", "gruneisen_parameter": 1.59, "slope_cm-1_per_GPa": 5.9, "kinetic_energy_and_motion": "S 91%"}, {"frequency_cm-1": 324, "symmetry": "B1", "allowed_in": "Raman and infrared", "gruneisen_parameter": 1.7, "slope_cm-1_per_GPa": 6.3, "kinetic_energy_and_motion": "S 86%"}, {"frequency_cm-1": 326, "symmetry": "B2", "allowed_in": "Raman and infrared", "gruneisen_parameter": 1.48, "slope_cm-1_per_GPa": 5.5, "kinetic_energy_and_motion": "S 96%"}, {"frequency_cm-1": 368, "symmetry": "B2", "allowed_in": "Raman and infrared", "gruneisen_parameter": 1.42, "slope_cm-1_per_GPa": 6.0, "kinetic_energy_and_motion": "S 100%"}, {"frequency_cm-1": 370, "symmetry": "A1", "allowed_in": "Raman and infrared", "gruneisen_parameter": 1.34, "slope_cm-1_per_GPa": 5.7, "kinetic_energy_and_motion": "S 100%"}, {"frequency_cm-1": 452, "symmetry": "B1", "allowed_in": "Raman and infrared", "gruneisen_parameter": 1.34, "slope_cm-1_per_GPa": 6.9, "kinetic_energy_and_motion": "P 62%, S 38%; stretches P–S"}, {"frequency_cm-1": 466, "symmetry": "A2", "allowed_in": "Raman", "gruneisen_parameter": 1.23, "slope_cm-1_per_GPa": 6.6, "kinetic_energy_and_motion": "P 62%, S 38%; stretches P–S"}, {"frequency_cm-1": 467, "symmetry": "A1", "allowed_in": "Raman and infrared", "gruneisen_parameter": 1.34, "slope_cm-1_per_GPa": 7.2, "kinetic_energy_and_motion": "P 59%, S 41%; stretches P–S"}, {"frequency_cm-1": 468, "symmetry": "A1", "allowed_in": "Raman and infrared", "gruneisen_parameter": 1.31, "slope_cm-1_per_GPa": 7.0, "kinetic_energy_and_motion": "P 60%, S 40%; stretches P–S"}, {"frequency_cm-1": 481, "symmetry": "B2", "allowed_in": "Raman and infrared", "gruneisen_parameter": 1.24, "slope_cm-1_per_GPa": 6.8, "kinetic_energy_and_motion": "P 62%, S 38%; stretches P–S"}, {"frequency_cm-1": 496, "symmetry": "B2", "allowed_in": "Raman and infrared", "gruneisen_parameter": 1.24, "slope_cm-1_per_GPa": 7.0, "kinetic_energy_and_motion": "P 65%, S 35%; stretches P–S"}], "bulk_modulus_GPa": 88, "percent_change_of_axes_for_1_percent_of_volume": {"a": 0.39, "b": 0.34, "c": 0.27}}, "ground_state": {"method": "r²SCAN", "program": "dft", "energy_above_hull_meV_per_atom": 0, "magnetic_order": "none"}, "notes_on_the_results": {"notes": ["A separate calculation of its harmonic spectrum, by frozen waves, found no imaginary mode at its own wavevectors."]}, "run_times": {"this_property": ["r²SCAN relaxation in a fixed cell, 6 runs (16 atoms, 150 k-points): from 18 s (2 steps) to 44 s (5 steps) on 16 vCPUs (AMD EPYC), summing to 3.0 min.", "r²SCAN DFPT Γ-point phonons with their ground state, 3 runs (16 atoms, 96 k-points): 71 to 98 s each on 16 vCPUs (AMD EPYC), summing to 4.1 min.", "Together these used 1.9 vCPU-hours."]}}